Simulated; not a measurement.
{"reaction": "SiH2Cl2 → SiHCl2 + H", "what": "Loss of H from dichlorosilane (DCS) as a radical, in the gas", "about": "Each species is calculated as one uncharged molecule in vacuum, in its lowest form found, whatever its form in a real solid, liquid or vapour. Molecules are chosen to fill series, and some have never been made.", "series": ["Loss of H from MH2Cl2 as a radical, in the gas", "Loss of X from SiCl2X2 as a radical, in the gas", "Loss of H from SiH2Z2 as a radical, in the gas", "Loss of H from SiHₙCl₄₋ₙ as a radical, in the gas"], "method": {"program": "The DFT code, in Gaussian basis sets, with all electrons and scalar relativity (X2C).", "structures": "Shapes, conformers and spins were searched with the learned potential OrbMol-v2. The lowest few of each spin were then relaxed in PBE0-D3(BJ), which also gave the harmonic vibrations. That used x2c-TZVPPall on C and H, and the energies' basis on other atoms.", "energies": "Single points on those structures, each with a search for lower electronic states, in x2c-TZVPPall (quadruple zeta from K on) with added diffuse functions, and with no counterpoise correction. Open shells are unrestricted, and so is a singlet where that lowers it. Each species has the spin that is lowest in ωB97M-V, which is the main method. ωB97M(2) is a double hybrid.", "CCSD(T)": "On restricted Hartree–Fock orbitals, in x2c-TZVPPall, plus MP2's change on going to x2c-QZVPPall with added diffuse functions. Hf to Hg instead have cc-pwCVTZ-PP and cc-pwCVQZ-PP, with core potentials. The valence is correlated, with any shells just under it, and the rest is frozen. It isn't extrapolated to a complete basis.", "thermal_terms": "An ideal gas at 1 bar, of rigid rotors with PBE0-D3(BJ)'s unscaled harmonic vibrations. The entropy of modes under about 100 cm⁻¹ is damped by Grimme's formula. Only one conformer counts, so entropies and free energies of floppy molecules are rough. All the methods share these terms, and the spin–orbit shift.", "charges_and_bond_orders": "Intrinsic charges and spin populations come from the DFT code's own form of intrinsic atomic orbitals, and bond orders are Wiberg–Mayer indices in similar orbitals.", "spin_orbit_coupling": "Only degenerate radicals' first-order lowering is counted, from their PBE0 orbitals, or for a free atom from the DFT code's built-in PBE atom."}, "check_against_measurements": "On 36 measured main-group bond enthalpies (nearly all to H, halogens or alkyls, and none of them to Ga or In), ωB97M-V is off by a mean of 10 kJ/mol (3.1%), and passes the marks that were set beforehand. Its changes between like molecules are 18% off, and 40 of the 40 clear ones have the right sign. The other methods' mean errors are PBE0-D3(BJ) 4.7% on 39, r²SCAN-D4 5.4% on 39, ωB97M(2) 3.3%, CCSD(T) 3.3% on 38. Cases that the two ωB97M functionals were probably fitted to don't count for those.", "check_of_the_search": "Of 139 random reactions that were searched again, with 2.5 times the effort and other random starts, 0 of 263 species and 2 of 32 saddles came out over 4 kJ/mol lower. The largest fall in a barrier was 41 kJ/mol (13%). The reaction enthalpies moved by a mean of 0.1 kJ/mol (0.04%). That leaves out 1 whose repeat hadn't ended.", "products_less_reactants": {"enthalpy_at_298_K_kJ_per_mol": {"ωB97M-V": 385.5, "PBE0-D3(BJ)": 362.4, "r²SCAN-D4": 362.7, "ωB97M(2)": 386.2, "CCSD(T)": 385.7}, "agreement": "The 5 values agree on its sign. They span 24 kJ/mol, or 6% of ωB97M-V's.", "its_parts_kJ_per_mol": {"ωB97M-V electronic energy": 404.3, "spin–orbit shift": 0.0, "PBE0-D3(BJ) zero-point energy": -24.6, "heating to 298 K": 5.9}, "PBE0-D3(BJ)_entropy_at_298_K_J_per_mol_K": 124, "ωB97M-V_Gibbs_energy_at_1_bar_kJ_per_mol": {"298 K": 348, "500 K": 323, "700 K": 296}, "D3(BJ)_dispersion's_part_of_PBE0's_value_kJ_per_mol": 1.0}, "the_broken_bond_in_PBE0-D3(BJ)": {"ligand": "H", "distances_Å": {"Si–H": 1.474}, "bond_order": 0.9, "relaxed_force_constant_N_per_m": 296, "ligand's_intrinsic_charge_e": -0.12, "ligand's_Bader_charge_e": -0.65, "electronic_energy_to_part_the_unrelaxed_fragments_kJ_per_mol": 380, "their_relaxation_afterwards_kJ_per_mol": {"the rest": 0, "the ligand": 0}}, "ceilings_on_the_rate": {"method": "A rough ceiling, as no path was searched: the equilibrium constant, times the rate at which the two products would rejoin if every collision of hard spheres 5 Å across did so, and at most kT/h. A barrier to rejoining, a change of spin or the need to line up makes the real rate lower, perhaps by powers of ten. It's the forward rate alone, in the high-pressure limit, so a small molecule at a reactor's pressure can be far slower, and a surface far faster. The rates aren't checked against measurements, and an error of 10 kJ/mol changes one 8-fold at 300 °C. The methods share their entropies, whose error can be tenfold too, and isn't in the spread.", "200 °C": {"log10_of_the_rate_per_s": {"ωB97M-V": -25.4, "PBE0-D3(BJ)": -22.9, "r²SCAN-D4": -22.9, "ωB97M(2)": -25.5, "CCSD(T)": -25.4}, "spread_across_methods_in_powers_of_ten": 2.6, "in_ωB97M-V": {"set_by": "the products' parting", "ΔH_kJ_per_mol": 388, "log10_of_the_prefactor_of_exp(−ΔH/RT)_per_s": 17.4}}, "300 °C": {"log10_of_the_rate_per_s": {"ωB97M-V": -18.0, "PBE0-D3(BJ)": -15.9, "r²SCAN-D4": -15.9, "ωB97M(2)": -18.0, "CCSD(T)": -18.0}, "spread_across_methods_in_powers_of_ten": 2.2, "in_ωB97M-V": {"set_by": "the products' parting", "ΔH_kJ_per_mol": 389, "log10_of_the_prefactor_of_exp(−ΔH/RT)_per_s": 17.5}}, "400 °C": {"log10_of_the_rate_per_s": {"ωB97M-V": -12.7, "PBE0-D3(BJ)": -11.0, "r²SCAN-D4": -11.0, "ωB97M(2)": -12.8, "CCSD(T)": -12.8}, "spread_across_methods_in_powers_of_ten": 1.8, "in_ωB97M-V": {"set_by": "the products' parting", "ΔH_kJ_per_mol": 390, "log10_of_the_prefactor_of_exp(−ΔH/RT)_per_s": 17.5}}}, "species": [{"species": "SiH2Cl2", "name": "dichlorosilane (DCS)", "formula": "H2Cl2Si", "spin": "singlet", "starts_relaxed": {"by the learned potential": 16, "by DFT, until clearly higher": 3}, "in_PBE0-D3(BJ)": {"bonds_to_the_centre": [{"ligand": "H", "count": 2, "distances_Å": {"Si–H": 1.474}, "bond_order": 0.9, "relaxed_force_constant_N_per_m": 296, "ligand's_intrinsic_charge_e": -0.12}, {"ligand": "Cl", "count": 2, "distances_Å": {"Si–Cl": 2.041}, "bond_order": 0.91, "relaxed_force_constant_N_per_m": 292, "ligand's_intrinsic_charge_e": -0.32}], "angles_degrees": {"Cl–Si–Cl": [110], "Cl–Si–H": [108, 109], "H–Si–H": [113]}, "centre's_charge_e": {"intrinsic": 0.88, "Bader": 2.83}, "dipole_moment_D": 1.18, "highest_filled_level_eV": -9.12, "orbital_gap_eV": 8.76, "zero_point_energy_kJ_per_mol": 53.5, "entropy_at_298_K_J_per_mol_K": 287, "strongest_harmonic_infrared_bands_[cm⁻¹,km/mol]": [[588, 163], [864, 216], [947, 95], [2267, 59], [2282, 73]], "atoms_Å": "Si 0.000 0.000 0.000; H 1.049 -0.837 -0.610; H 0.405 1.410 0.145; Cl -0.426 -0.746 1.852; Cl -1.660 -0.078 -1.185"}}, {"species": "SiHCl2", "name": "dichlorohydridosilicon", "formula": "HCl2Si", "spin": "doublet", "⟨S²⟩_in_ωB97M-V": 0.752, "starts_relaxed": {"by the learned potential": 16, "by DFT, until clearly higher": 3}, "in_PBE0-D3(BJ)": {"bonds_to_the_centre": [{"ligand": "H", "count": 1, "distances_Å": {"Si–H": 1.488}, "bond_order": 0.91, "relaxed_force_constant_N_per_m": 272, "ligand's_intrinsic_charge_e": -0.1}, {"ligand": "Cl", "count": 2, "distances_Å": {"Si–Cl": 2.048}, "bond_order": 0.98, "relaxed_force_constant_N_per_m": 279, "ligand's_intrinsic_charge_e": -0.29}], "angles_degrees": {"Cl–Si–Cl": [110], "Cl–Si–H": [108]}, "centre's_charge_e": {"intrinsic": 0.69, "Bader": 2.12}, "centre's_intrinsic_spin_population": 0.78, "dipole_moment_D": 1.03, "highest_filled_level_eV": -6.79, "orbital_gap_eV": 3.67, "zero_point_energy_kJ_per_mol": 28.9, "entropy_at_298_K_J_per_mol_K": 297, "strongest_harmonic_infrared_bands_[cm⁻¹,km/mol]": [[515, 42], [577, 136], [650, 27], [737, 80], [2178, 68]], "atoms_Å": "Si 0.000 0.000 0.000; H 1.039 -0.798 -0.705; Cl 0.668 1.931 0.128; Cl -0.237 -0.788 1.875"}}, {"species": "H", "name": "hydrogen atom", "formula": "H", "smiles": "[H]", "spin": "doublet", "⟨S²⟩_in_ωB97M-V": 0.75}], "run_times": ["search over shapes, conformers and spins, with the learned potential OrbMol-v2, 2 runs (4 to 5 atoms): 15 s each on 4 vCPUs (AMD EPYC).", "PBE0-D3(BJ) relaxations and vibrations, in the DFT code, 3 runs (1 to 5 atoms): 4 to 54 s each on 4 vCPUs (AMD EPYC, Intel Xeon).", "single points in four functionals, with PBE0's charges and bond orders, in the DFT code, 3 runs (1 to 5 atoms): 7 to 17 s each on 4 vCPUs (AMD EPYC, Intel Xeon).", "CCSD(T) in a triple-zeta basis, and MP2 in a quadruple-zeta one, in the DFT code (5 atoms): 6 s on 8 vCPUs (AMD EPYC).", "CCSD(T) in a triple-zeta basis, and MP2 in a quadruple-zeta one, in the DFT code, 2 runs (1 to 4 atoms): 2 to 13 s each on 4 vCPUs (AMD EPYC).", "PBE0-D3(BJ) single points of the two unrelaxed fragments, in the DFT code (4 atoms): 3 s on 4 vCPUs (AMD EPYC)."]}